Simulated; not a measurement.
{"step": "Ir(MeCp)(cod)* → Ir(cyclo[C(CH2)CHCHCHCH])(cod)* + H*", "abbreviations": {"MeCp": "methylcyclopentadienyl, C6H7", "cod": "1,5-cyclooctadiene, C8H12"}, "face": "Ir(111)", "about": "Part of a network of reactions for the thermal atomic layer deposition of Ir on itself. The slab was cut from the crystal at rev-vdW-DF2's lattice (a = 3.859 Å), and is 11.1 Å thick, with its lowest 67% of atoms held. In rev-vdW-DF2's tests of this slab with Cl, CO and an adatom, a finer k-mesh than the energies' moved an energy of adsorption by up to 0.02 eV (1.0%), a wider cell (where the site was the same) by 0.05 eV (2.3%), and more held layers by 0.06 eV (2.9%), where the percentages are of those energies' mean size.", "method": "Plane-wave PAW DFT in our DFT code. rev-vdW-DF2 made the structures and vibrations, from starts that learned potentials proposed, and r²SCAN+rVV10, optB88-vdW and RPBE are single points on those structures. optB88-vdW is close kin to rev-vdW-DF2, so their agreement shows little, and RPBE has no dispersion, so it binds large fragments too weakly. A star marks what is adsorbed. Each fragment is alone in its cell on a clean face, where a film that grows is crowded and rough. Energies are electronic, with no zero-point energy unless they say so. The slab is Ir150, with its lowest 100 atoms held, in a cell of 1.61 nm² by 32.5 Å, with a dipole correction. Its k-mesh is 2×2 shifted for structures and 3×3 shifted for energies, which are extrapolated from a Gaussian smearing of 0.2 eV. Each energy had a search for lower electronic states. rev-vdW-DF2's also tested for a magnet, and the other methods have spin only where it found one. Wavenumbers are with the slab held still, so by the reduced mass the stretch of a bond to one of its atoms is too low, by up to about half where that atom is much the lighter. Reactants and products are each at their lowest found, and apart, from runs that aren't among those timed here. For a metal complex that any cycle doses, a whole silane, H2, O2, O3 and N2O, that is only among the forms in which it lands from the gas. Free molecules and solids were relaxed in rev-vdW-DF2 too, in cells and meshes of their own, and each method has one cutoff for them and the slab. Atoms count as bonded within 1.22 times the sum of their covalent radii plus 0.1 Å, and hollows of different stacking aren't told apart.", "search": "The learned potential PET-MAD began 18 scans and 40 guesses with the bonds half made, and refined the lowest, which it also tried at 24 other places. Another learned potential climbed from 32 copies of the lowest tops. DFT tried 3 of the lowest paths, and a lower one may exist. Moves between sites and conformers are taken to be faster than the step. One calculator jumped between all these structures, which is the likely cause of any warning on its trajectory's energy.", "known_errors": ["Against 15 barriers of small molecules on Ru, Rh, Ir and NiAl, derived from measurements (three are those of functionals that match molecular beams, one of them RPBE), the mean absolute error was 0.41 eV (46% of the mean size) in rev-vdW-DF2, 0.50 (55%) in r²SCAN+rVV10, 0.35 (39%) in optB88-vdW and 0.16 (18%) in RPBE. On average rev-vdW-DF2 put the 7 from the gas 0.56 eV (77%) too low, the 5 splittings on the surface 0.29 eV (31%) too low and the 3 recombinations 0.28 eV (22%) too high. In rev-vdW-DF2, 29 differences between them of over 0.2 eV (0.87 on average) were 58% off, and 86% had the right sign. So rev-vdW-DF2 missed our pass mark (0.2 eV and 25%, with differences under 50% off and 85% right in sign). RPBE met it. Trends between faces are barely tested. No measured case had a halogen, a precursor or a large ligand, or was on Mo or a silicide.", "In all 26 whole reactions that were checked against tabulated enthalpies (of metal halides, carbonyls and RuO₄), all four methods put the way from the gaseous precursor to the film too far uphill, by a mean 1.6 to 1.9 eV a molecule (47% to 57% of the mean size). Their spread doesn't show this error, and how it's shared among the steps is unknown.", "A random 162 steps were searched again on PET-MAD alone, about three times as hard and from another seed. In rev-vdW-DF2 its top was over 0.1 eV lower (about 14% of a typical barrier) in 24, and that much higher in 11. Only 10 of the lower ones were converged saddles that lead to the products, and those were at most 0.5 eV lower.", "As a test of the program alone, VASP made r²SCAN+rVV10 single points on the same structures for 1099 steps of smaller fragments without spin. Its barriers differed from our DFT code's by a mean 0.004 eV (0.6% of their mean size), and by at most 0.03."], "outcome": "The top is a saddle that was converged on DFT's forces, with a negative curvature along its mode. DFT relaxations from its two sides gave the structures before and after it. Those could stop at 0.05 eV/Å, so either may be a shelf and no true minimum.", "top_above_the_reactants_eV": {"rev-vdW-DF2": 0.61, "r²SCAN+rVV10": 0.57, "optB88-vdW": 0.7, "RPBE": 0.61, "range": "0.13 eV, 21% of their mean size (0.13 eV without RPBE)"}, "top_above_the_free_molecule_eV": {"rev-vdW-DF2": -0.69, "r²SCAN+rVV10": -1.07, "optB88-vdW": -0.67, "RPBE": 1.05, "range": "2.12 eV, 244% of their mean size (0.40 eV without RPBE)", "signs": "differ, but only by RPBE's"}, "reaction_energy_eV": {"rev-vdW-DF2": -2.85, "r²SCAN+rVV10": -3.22, "optB88-vdW": -2.68, "RPBE": -1.47, "range": "1.75 eV, 68% of their mean size (0.54 eV without RPBE)", "signs": "agree"}, "rates": {"about": "By transition-state theory, at kT/h over the highest in free energy of the top and the two sides, with no tunnelling, diffusion or count of equivalent paths. Where two fragments meet, a constant is per site, and is to be multiplied by both coverages. The adsorbate's atoms vibrate harmonically on a rigid slab, with imaginary modes and those under 50 cm⁻¹ raised to that, which understates the entropy of what is loosely bound.", "°C": [200, 300, 400], "forward": {"rev-vdW-DF2_zero_point_change_to_the_top_eV": -0.05, "rev-vdW-DF2_prefactor_over_the_top_at_300_°C_per_s": "6.6e+12", "log10_rate_constant_per_s": {"rev-vdW-DF2": [6.8, 7.9, 8.7], "r²SCAN+rVV10": [7.2, 8.2, 8.9], "optB88-vdW": [5.8, 7.1, 8.0], "RPBE": [6.7, 7.8, 8.6], "range": [1.4, 1.1, 0.9], "range_without_RPBE": [1.4, 1.1, 0.9]}}, "backward": {"rev-vdW-DF2_zero_point_change_to_the_top_eV": -0.02, "rev-vdW-DF2_prefactor_over_the_top_at_300_°C_per_s": "2.3e+14", "log10_rate_constant_per_s": {"rev-vdW-DF2": [-22.2, -15.8, -11.2], "r²SCAN+rVV10": [-25.8, -18.7, -13.7], "optB88-vdW": [-21.4, -15.1, -10.6], "RPBE": [-7.6, -3.7, -0.9], "range": [18.2, 15.0, 12.8], "range_without_RPBE": [4.4, 3.6, 3.1]}}, "from_the_gas": {"about": "Of an ideal gas that is trapped at every collision, and then either leaves or takes this step, on 15 sites a nm².", "collisions_per_site_and_s_at_10_Pa": [4100.0, 3800.0, 3500.0], "log10_chance_per_collision": {"rev-vdW-DF2": [0.0, 0.0, -0.1], "r²SCAN+rVV10": [0.0, 0.0, 0.0], "optB88-vdW": [0.0, 0.0, -0.2], "RPBE": [-15.8, -13.9, -12.6], "range": [15.8, 13.9, 12.6], "range_without_RPBE": [0.0, 0.0, 0.2]}}}, "in_rev-vdW-DF2": {"apart": {"Ir(MeCp)(cod)*": "C to 1 Ir", "Ir(cyclo[C(CH2)CHCHCHCH])(cod)*": "Ir to 3 Ir; C to 1 Ir (×4)", "H*": "H to 1 Ir"}, "along_the_path": {"before": {"eV_against_the_top_on_the_structures_mesh": -0.44, "parting_C2–H3_Å": 1.12, "bonded": "C to 1 Ir"}, "top": {"eV_against_the_top_on_the_structures_mesh": 0.0, "parting_C2–H3_Å": 1.43, "bonded": "C to 1 Ir (×2); H to 1 Ir"}, "after": {"eV_against_the_top_on_the_structures_mesh": -0.85, "parting_C2–H3_Å": 3.46, "bonded": "C to 1 Ir (×2); H to 3 Ir"}}, "at_the_top": {"bonds_to_the_slab_Å": {"C2–Ir(s)": [2.34], "H3–Ir(s)": [1.69], "C7–Ir(s)": [2.28]}, "own_bonds_Å": {"Ir1–C6": 2.27, "C2–C6": 1.47, "Ir1–C7": 2.4, "C6–C7": 1.48, "Ir1–C9": 2.2, "C7–C9": 1.48, "Ir1–C11": 2.27, "C9–C11": 1.43, "Ir1–C13": 2.31, "C6–C13": 1.43, "C11–C13": 1.43, "Ir1–C15": 2.13, "Ir1–C17": 2.13, "C15–C17": 1.43, "C17–C19": 1.53, "C19–C22": 1.54, "Ir1–C25": 2.13, "C22–C25": 1.52, "Ir1–C27": 2.14, "C25–C27": 1.43, "C27–C29": 1.52, "C15–C32": 1.51, "C29–C32": 1.54}, "bader_charge_e": 0.33, "bader_charges_e": {"Ir1": 0.52, "C2": -0.1, "C6": -0.08, "C7": -0.14, "C9": -0.12, "C11": -0.07, "C13": -0.09, "C15": -0.07, "C17": -0.09, "C19": 0.05, "C22": 0.06, "C25": -0.09, "C27": -0.08, "C29": 0.05, "C32": 0.06}, "work_function_eV": {"clean": 5.75, "with_it": 4.12}, "d_band_centre_of_the_bonded_atoms_when_clean_eV": -2.13, "largest_move_of_a_slab_atom_Å": 0.12, "wavenumbers_cm-1": "791i 13 29 37 49 60 67 105 122 162 169 177 251 254 278 285 309 320 337 368 392 398 452 479 491 502 535 582 594 652 680 690 750 773 787 798 808 814 818 823 843 863 880 884 887 893 959 964 974 986 990 991 1014 1029 1041 1059 1072 1111 1142 1156 1166 1179 1194 1214 1216 1221 1281 1285 1286 1312 1314 1337 1345 1347 1363 1396 1406 1421 1432 1434 1435 1442 1468 1814 2901 2903 2941 2949 2956 2962 2963 2986 2992 3003 3005 3009 3019 3024 3040 3116 3126 3146", "structure_Å": "Ir1 0.00 0.00 4.67; C2 2.40 0.64 2.45; H3 3.22 -0.02 1.48; H4 3.18 0.23 3.11; H5 2.40 1.73 2.55; C6 1.09 0.01 2.68; C7 -0.22 0.61 2.36; H8 -0.38 1.69 2.50; C9 -1.20 -0.36 2.86; H10 -2.28 -0.22 2.84; C11 -0.53 -1.59 3.14; H12 -1.00 -2.54 3.38; C13 0.88 -1.37 3.02; H14 1.66 -2.10 3.20; C15 -1.42 -0.48 6.19; H16 -2.27 -1.02 5.74; C17 -1.38 0.94 5.99; H18 -2.20 1.36 5.39; C19 -0.75 1.90 6.99; H20 -0.82 1.49 8.01; H21 -1.33 2.84 7.01; C22 0.71 2.22 6.63; H23 1.30 2.49 7.53; H24 0.74 3.10 5.97; C25 1.38 1.08 5.88; H26 2.25 1.38 5.29; C27 1.34 -0.29 6.32; H28 2.17 -0.93 5.99; C29 0.67 -0.73 7.61; H30 1.24 -1.56 8.05; H31 0.69 0.09 8.34; C32 -0.78 -1.20 7.36; H33 -1.40 -1.07 8.27; H34 -0.78 -2.27 7.13; Ir(s) 2.51 0.68 0.11; Ir(s) -0.26 0.67 0.08"}}, "notes": ["Ir(MeCp)(cod)* is taken as it lands from the gas, with no full bond from its Ir to the slab. A form with one may be much lower, and may be the one in which it lands on another face.", "Whatever has over nine atoms other than H is in a wider cell than the rest. Each energy is taken against its own cell's clean slab.", "In RPBE the reactant lies above the free molecule at this structure, so that method's rates here mean little."], "doubts": ["Some of these results are doubtful; see the notes after them."], "notes_on_the_results": {"doubts": ["Ir(cyclo[C(CH2)CHCHCHCH])(cod)* has a ring that lies on the slab, and holds its Ir by only one carbon, so it's well on the way to splitting."]}, "run_times": ["a search for a fragment's poses with the learned potential PET-MAD (184 atoms): 1,918 s on 16 vCPUs (AMD EPYC).", "a search for a step's saddles with the learned potential PET-MAD (184 atoms): 2,524 s on 16 vCPUs (AMD EPYC).", "rev-vdW-DF2 search for a saddle and its ends in our DFT code, with the learned potential PET-MAD choosing the steps (184 atoms): 8,763 s on 16 vCPUs (AMD EPYC).", "rev-vdW-DF2 relaxation of a slab in our DFT code (150 atoms): 177 s on 16 vCPUs (AMD EPYC).", "a run of our DFT code that needed more memory, 2 runs (150 to 184 atoms): 257 to 450 s each on 16 vCPUs (AMD EPYC).", "rev-vdW-DF2 single point on a slab in our DFT code, with a search for lower electronic states, 2 runs (150 to 184 atoms): 979 to 1,351 s each on 32 vCPUs (AMD EPYC, Intel Xeon).", "r²SCAN+rVV10 single point on a slab in our DFT code, with a search for lower electronic states, 2 runs (150 to 184 atoms): 796 to 1,247 s each on 16 vCPUs (AMD EPYC).", "optB88-vdW single point on a slab in our DFT code, with a search for lower electronic states, 2 runs (150 to 184 atoms): 234 to 360 s each on 16 vCPUs (AMD EPYC).", "RPBE single point on a slab in our DFT code, with a search for lower electronic states, 2 runs (150 to 184 atoms): 158 to 317 s each on 16 vCPUs (AMD EPYC).", "rev-vdW-DF2 single point on a slab in our DFT code, with a search for lower electronic states (150 atoms): 92 s on 16 vCPUs (AMD EPYC).", "searches for saddles and their ends with a learned potential, and not DFT (184 atoms): 21 s on one shared H100.", "rev-vdW-DF2 force constants of an adsorbate by finite differences in our DFT code, 6 runs (184 atoms): 2,569 to 3,748 s each on 16 vCPUs (AMD EPYC)."]}